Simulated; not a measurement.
{"fragment": "Mo((CH3)3CN)2(N(CH3)2)2", "formula": "MoC12H30N4", "face": "tetragonal MoSi₂(110)", "about": "Part of a network of reactions for the thermal atomic layer deposition of MoSi2 on itself. The slab was cut from the crystal at rev-vdW-DF2's lattice (a = 3.215, c = 7.867 Å), and is 6.8 Å thick, with its lowest 50% of atoms held and Mo and Si outermost. In rev-vdW-DF2 its surface energy is 8% above that of the lowest face that was tried, (112), at chemical potentials midway between those of the film's equilibria with its two neighbouring solids. In rev-vdW-DF2's tests of this slab with Cl, CO and an adatom, a finer k-mesh than the energies' moved an energy of adsorption by up to 0.005 eV (0.2%), a wider cell (where the site was the same) by 0.007 eV (0.3%), and more held layers by 0.04 eV (2.1%), where the percentages are of those energies' mean size. The film is taken to be this form of the crystal, though it may grow in another, or be amorphous.", "method": "Plane-wave PAW DFT. rev-vdW-DF2 made the structures and vibrations, from starts that learned potentials proposed, and r²SCAN+rVV10, optB88-vdW and RPBE are single points on those structures. optB88-vdW is close kin to rev-vdW-DF2, so their agreement shows little, and RPBE has no dispersion, so it binds large fragments too weakly. A star marks what is adsorbed. Each fragment is alone in its cell on a clean face, where a film that grows is crowded and rough. Energies are electronic, with no zero-point energy unless they say so. The slab is Mo36Si72, with its lowest 54 atoms held, in a cell of 1.61 nm² by 25 Å, with a dipole correction. Its k-mesh is 2×2 shifted for structures and 3×3 shifted for energies, which are extrapolated from a Gaussian smearing of 0.2 eV. Each energy had a search for lower electronic states. rev-vdW-DF2's also tested for a magnet, and the other methods have spin only where it found one. Free molecules and solids were relaxed in rev-vdW-DF2 too, in cells and meshes of their own, and each method has one cutoff for them and the slab. Atoms count as bonded within 1.22 times the sum of their covalent radii plus 0.1 Å, and hollows of different stacking aren't told apart. Wavenumbers are with the slab held still, so by the reduced mass the stretch of a bond to one of its atoms is too low, by up to about half where that atom is much the lighter.", "search": "The learned potential PET-MAD relaxed 112 starts, which were made by bringing the free molecule down onto the face, and as that could put its centre on the slab, 72 more that were docked. It then tried 96 changes to the lowest. Another learned potential relaxed 144 more starts. DFT relaxed 4 of the proposed structures.", "known_errors": ["Against 9 binding energies of H, O and small molecules on Ru, Rh and Ir, derived from measurements, the mean absolute error was 0.33 eV (29% of the mean size) in rev-vdW-DF2, 0.49 (43%) in r²SCAN+rVV10, 0.33 (29%) in optB88-vdW and 0.29 (25%) in RPBE. In rev-vdW-DF2, all of them were too strong. RPBE's error is mostly that of NH₃ and two alkanes, which it binds too weakly or not at all. In rev-vdW-DF2, 7 differences between them of over 0.2 eV (0.61 on average) were 25% off, and 100% had the right sign. So rev-vdW-DF2 missed our pass mark (0.2 eV and 25%, with differences under 50% off and 85% right in sign). Trends between faces are barely tested. No measured case had a halogen, a precursor or a large ligand, or was on Mo or a compound.", "In all 26 whole reactions that were checked against tabulated enthalpies (of metal halides, carbonyls and RuO₄), all four methods put the way from the gaseous precursor to the film too far uphill, by a mean 1.6 to 1.9 eV a molecule (47% to 57% of the mean size). Their spread doesn't show this error, and how it's shared among the steps is unknown.", "A random 75 early fragments were searched again, about three times as hard and from another seed. In rev-vdW-DF2 that found a state over 0.1 eV lower (3% of a mean formation energy) in 6 of them, by at most 0.8 eV. The larger ones among them had had about 50 to 65 starts on PET-MAD, where later ones have 112."], "adsorption_energy_eV": {"reaction": "Mo((CH3)3CN)2(N(CH3)2)2(g) → Mo((CH3)3CN)2(N(CH3)2)2*", "rev-vdW-DF2": -3.18, "r²SCAN+rVV10": -3.31, "optB88-vdW": -3.28, "RPBE": 0.59, "range": "3.90 eV, 151% of their mean size (0.13 eV without RPBE)", "signs": "differ, but only by RPBE's"}, "formation_energy_eV": {"reaction": "Mo(solid) + 12 CH4(g) + 4 NH3(g) → Mo((CH3)3CN)2(N(CH3)2)2* + 15 H2(g)", "rev-vdW-DF2": 7.34, "r²SCAN+rVV10": 8.69, "optB88-vdW": 6.85, "RPBE": 13.58, "range": "6.73 eV, 74% of their mean size (1.84 eV without RPBE)", "signs": "agree"}, "desorption": {"about": "Whole, by detailed balance with an ideal gas, assuming that every collision sticks with no barrier, on 15 sites a nm². It may react sooner. The adsorbate's atoms vibrate harmonically on a rigid slab, with imaginary modes and those under 50 cm⁻¹ raised to that, which understates the entropy of what is loosely bound.", "°C": [200, 300, 400], "rev-vdW-DF2_zero_point_change_on_adsorbing_eV": 0.03, "free_energy_of_adsorption_at_10_Pa_eV": {"rev-vdW-DF2": [-1.23, -0.82, -0.41], "r²SCAN+rVV10": [-1.35, -0.94, -0.53], "optB88-vdW": [-1.32, -0.91, -0.5]}, "log10_rate_constant_per_s": {"rev-vdW-DF2": [-9.4, -3.6, 0.5], "r²SCAN+rVV10": [-10.8, -4.7, -0.4], "optB88-vdW": [-10.4, -4.4, -0.1], "range": [1.4, 1.1, 0.9]}, "unbound_at_this_structure_or_too_weakly_bound_for_a_rate_in": ["RPBE"]}, "in_rev-vdW-DF2": {"bonded": "Mo to 2 Mo and 2 Si; H to 1 Mo; N to 1 Mo (×2)", "bonds_to_the_slab_Å": {"Mo1–Si(s)": [2.52, 2.67], "Mo1–Mo(s)": [2.98, 3.15], "H5–Mo(s)": [2.09], "N29–Mo(s)": [1.94], "N43–Mo(s)": [2.21]}, "own_bonds_Å": {"C2–C6": 1.54, "C6–C7": 1.54, "C6–C11": 1.54, "Mo1–N15": 1.78, "C6–N15": 1.45, "C16–C20": 1.54, "C20–C21": 1.54, "C20–C25": 1.54, "Mo1–N29": 2.17, "C20–N29": 1.5, "Mo1–N34": 2.1, "C30–N34": 1.46, "N34–C35": 1.42, "C35–H38": 1.16, "Mo1–N43": 2.35, "C39–N43": 1.47, "N43–C44": 1.47}, "bader_charge_e": -0.72, "bader_charges_e": {"Mo1": 1.58, "C2": 0.0, "C6": 0.39, "C7": 0.02, "C11": 0.03, "N15": -1.02, "C16": 0.01, "C20": 0.34, "C21": 0.02, "C25": 0.02, "N29": -1.05, "C30": 0.35, "N34": -1.06, "C35": 0.36, "C39": 0.32, "N43": -1.07, "C44": 0.32}, "work_function_eV": {"clean": 4.45, "with_it": 3.72}, "d_band_centre_of_the_bonded_atoms_when_clean_eV": -0.11, "largest_move_of_a_slab_atom_Å": 0.34, "wavenumbers_cm-1": "53 63 75 78 88 109 109 125 128 142 152 157 164 176 193 197 205 223 228 236 239 247 255 274 280 286 293 301 307 312 324 337 339 355 364 374 386 402 404 412 436 488 497 504 507 520 530 555 582 774 789 873 887 892 897 900 910 917 919 951 983 987 1002 1007 1015 1018 1046 1063 1082 1090 1101 1111 1138 1142 1159 1177 1178 1181 1184 1188 1192 1261 1300 1326 1330 1337 1359 1361 1366 1372 1387 1394 1403 1406 1408 1410 1416 1419 1422 1425 1429 1430 1434 1436 1437 1441 1446 1450 1459 1464 1469 2255 2647 2848 2855 2864 2891 2897 2911 2925 2931 2933 2936 2949 2960 2962 2965 2980 2988 2998 3003 3003 3012 3023 3025 3037 3039 3043 3059 3060 3075", "poses_and_their_eV_above_it_on_the_structures_mesh": [["Mo to 2 Mo and 2 Si; H to 1 Mo; N to 1 Mo (×2)", 0.0], ["Mo to 2 Mo and 2 Si; N to 1 Mo (×2); N to 1 Si; H to 1 Mo", 0.13], ["Mo to 2 Mo and 2 Si; N to 1 Mo (×2)", 0.38], ["Mo to 2 Mo and 2 Si; H to 1 Mo (×2); N to 1 Mo and 1 Si; N to 1 Mo", 0.38]], "structure_Å": "Mo1 0.00 0.00 2.21; C2 3.63 -1.60 2.80; H3 4.47 -2.12 3.29; H4 3.97 -0.61 2.48; H5 3.35 -2.27 1.94; C6 2.40 -1.53 3.72; C7 1.98 -2.98 4.03; H8 1.14 -3.01 4.73; H9 1.70 -3.50 3.10; H10 2.83 -3.51 4.49; C11 2.80 -0.82 5.04; H12 3.55 -1.43 5.58; H13 3.22 0.17 4.85; H14 1.91 -0.71 5.68; N15 1.31 -0.81 3.10; C16 -1.38 -3.91 3.29; H17 -0.30 -3.96 3.14; H18 -1.87 -4.48 2.49; H19 -1.63 -4.41 4.25; C20 -1.90 -2.46 3.32; C21 -1.51 -1.82 4.67; H22 -1.76 -2.51 5.48; H23 -2.08 -0.89 4.83; H24 -0.44 -1.58 4.72; C25 -3.43 -2.51 3.28; H26 -3.80 -3.04 2.39; H27 -3.88 -1.51 3.31; H28 -3.79 -3.07 4.16; N29 -1.33 -1.71 2.15; C30 -1.35 1.54 4.55; H31 -1.98 1.02 5.29; H32 -0.30 1.42 4.86; H33 -1.61 2.61 4.61; N34 -1.55 1.01 3.21; C35 -2.91 1.06 2.81; H36 -3.60 1.28 3.64; H37 -3.25 0.14 2.32; H38 -3.11 1.92 2.04; C39 0.40 3.26 2.86; H40 0.45 3.24 3.97; H41 -0.65 3.31 2.55; H42 0.91 4.20 2.55; N43 1.08 2.09 2.28; C44 2.39 2.05 2.94; H45 2.96 2.98 2.76; H46 2.26 1.93 4.04; H47 2.99 1.21 2.57; Si(s) 1.15 -0.60 0.05; Si(s) -1.22 0.82 -0.02; Mo(s) -1.23 -1.86 0.23; Mo(s) 1.08 2.03 0.07; Mo(s) 3.37 -1.88 -0.12"}, "run_times": ["a search for a fragment's poses with the learned potential PET-MAD (155 atoms): 3,640 s on 16 vCPUs (AMD EPYC).", "relaxations with a learned potential, and not DFT (155 atoms): 55 s on one shared H100.", "rev-vdW-DF2 relaxation of a slab, 5 runs (108 to 155 atoms): 53 to 1,953 s each on 16 vCPUs (AMD EPYC, Intel Xeon).", "rev-vdW-DF2 single point on a slab, with a search for lower electronic states, 3 runs (108 to 155 atoms): 39 to 999 s each on 16 vCPUs (AMD EPYC, Intel Xeon).", "r²SCAN+rVV10 single point on a slab, with a search for lower electronic states, 2 runs (108 to 155 atoms): 328 to 594 s each on 16 vCPUs (AMD EPYC, Intel Xeon).", "optB88-vdW single point on a slab, with a search for lower electronic states, 2 runs (108 to 155 atoms): 76 to 186 s each on 16 vCPUs (AMD EPYC, Intel Xeon).", "RPBE single point on a slab, with a search for lower electronic states, 2 runs (108 to 155 atoms): 95 to 108 s each on 16 vCPUs (AMD EPYC, Intel Xeon).", "rev-vdW-DF2 force constants of an adsorbate by finite differences in the DFT code, 8 runs (155 atoms): 777 to 2,232 s each on 16 vCPUs (AMD EPYC, Intel Xeon)."]}